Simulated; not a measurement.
{"formula": "Ni2ScSbO6", "space_group": "R3", "property": "electric field gradients and quadrupole couplings", "method": {"name": "r²SCAN+U (U = 2.4 eV on Ni)", "program": "our DFT code", "known_error": "In our tests on 74 crystals, none a known magnet or with a U, 83 quadrupole couplings lay typically 10% from the measured ones, but small ones can be far off, and in four salts with nearly degenerate d orbitals Fe's Mössbauer splittings were mostly 1.6 to 3 times too large."}, "notes": ["The gradients are for atoms at rest. Vzz is the tensor's principal value of largest size. A coupling is the size of eQVzz/h, for the isotope's tabulated quadrupole moment Q (Stone, IAEA, INDC(NDS)-0833, 2021). A site's number counts its element's sites in the structure's order.", "Spin–orbit coupling is left out, which can move the gradients at and beside Sb. In our tests it moved some heavy elements' by next to nothing, and Bi's in Bi₂Se₃ by over half.", "The gradients are those of the magnetic state, whose order, uneven filling of the orbitals or slight distortion can give a site a gradient or an asymmetry that the structure's symmetry forbids. Where it makes a site's atoms differ, the largest is given. An NQR line leaves out the hyperfine field of that order, which would split it.", "The remaining notes are on the crystal's structure and ground state.", "In our tests on oxides of divalent Mn or Ni, the gap in r²SCAN with a U was mostly too narrow, by up to 1.8 eV.", "r²SCAN+U can choose the wrong magnetic order, or give one to a crystal that really has none."], "caution": "Some of these results are doubtful; see the notes after them.", "values": {"sites": {"Ni1": {"Vzz_1e21_V_per_m2": 0.196, "asymmetry": 0.0, "isotope": "61Ni", "quadrupole_coupling_size_MHz": 0.769, "highest_NQR_line_MHz": 0.385}, "Ni2": {"Vzz_1e21_V_per_m2": 0.0}, "Sc": {"Vzz_1e21_V_per_m2": 0.99, "asymmetry": 0.0, "isotope": "45Sc", "quadrupole_coupling_size_MHz": 5.28, "highest_NQR_line_MHz": 1.13}, "Sb": {"Vzz_1e21_V_per_m2": 1.32, "asymmetry": 0.0, "Vzz_axis": "along c", "isotope": "121Sb", "quadrupole_coupling_size_MHz": 17.3, "highest_NQR_line_MHz": 5.19}, "O1": {"Vzz_1e21_V_per_m2": 8.06, "asymmetry": 0.76, "isotope": "17O", "quadrupole_coupling_size_MHz": 4.99, "highest_NQR_line_MHz": 1.37}, "O2": {"Vzz_1e21_V_per_m2": -5.8, "asymmetry": 0.7, "isotope": "17O", "quadrupole_coupling_size_MHz": 3.59, "highest_NQR_line_MHz": 0.997}}}, "structure": {"cell": {"a": 5.174, "c": 14.067}, "sites": [["Ni", "3a", 0, 0, 0], ["Ni", "3a", 0, 0, 0.4951], ["Sc", "3a", 0, 0, 0.2033], ["Sb", "3a", 0, 0, 0.6967], ["O", "9b", 0.0298, 0.3472, 0.7642], ["O", "9b", 0.0375, 0.6667, 0.269]], "relaxed_in": "r²SCAN+U (U = 2.4 eV on Ni)", "starting_structure": "a calculated one from the Materials Project"}, "ground_state": {"method": "r²SCAN+U", "program": "our DFT code", "energy_above_hull_meV_per_atom": 0, "magnetic_order": "ferrimagnetic"}, "notes_on_the_results": {"notes": ["By Löwdin's projections, Sb's p orbital along the axis of Vzz holds 0.60 electrons, and the two across it 0.60 each on average. These counts move charge from anions to cations, so they compare only between sites with like neighbours, and to about 0.03 electron. So small an imbalance says little about the gradient.", "At Ni2, Vzz is under 0.005 in size, and is counted as zero.", "The gradient at Ni1 is less sure than the known error says. In our repeats of gradients over 0.3 × 10²¹ V/m² that passed our other checks, our DFT code's and VASP's sizes differed by over a quarter at 17 of 48 sites of Ni and 12 of 44 of Ir, against 4% of all others.", "The remaining notes are on the crystal's structure and ground state.", "Its opposed Ni moments are equal, as in an antiferromagnet, and it counts as ferrimagnetic only because no symmetry relates their sites."]}, "run_times": {"this_property": ["Our DFT code, r²SCAN+U single point with electric field gradients (10 atoms, 7×7×7 k-mesh, spin-polarised): 54 s on 4 vCPUs (Intel Xeon).", "Our DFT code, r²SCAN+U single point (10 atoms, 7×7×7 k-mesh, spin-polarised): 66 s on 4 vCPUs (Intel Xeon).", "Together these used 8.0 vCPU-minutes."]}}